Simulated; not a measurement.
{"formula": "Cs2PtI4Br2", "space_group": "I4/mmm", "property": "spin–orbit splittings at the band edges", "method": {"name": "r²SCAN with spin–orbit coupling", "program": "dft", "known_error": "In our tests on 11 semiconductors with no atom heavier than tellurium, r²SCAN's split-off energies were typically 5% under the measured ones (in Carrier and Wei, arXiv:cond-mat/0403409), while its gaps are usually too narrow, and its spin splittings have had only one test against measurement (Sakano et al., arXiv:1205.3005)."}, "notes": ["The bands, and so the gap, were made self-consistent with spin–orbit coupling, with no atom moved.", "The crystal has an inversion, which with time reversal keeps every level twofold, so no band's spins are split.", "Coordinates of k are in the reciprocal axes of the conventional cell."], "caution": "The crystal's structure or ground state is in some doubt; see the notes after the results.", "values": {"r²SCAN_gap_without_the_coupling_eV": 0.5, "r²SCAN_gap_with_the_coupling_eV": 0.46, "valence_top_at": "Γ", "conduction_bottom_at": "zone-boundary point k = (0.5, 0.5, 0)", "valence_spin_splitting_meV": 0, "valence_spin_splitting_coefficient_α_eV_Å": 0, "conduction_spin_splitting_meV": 0, "conduction_spin_splitting_coefficient_α_eV_Å": 0}, "structure": {"cell": {"a": 7.841, "c": 11.176}, "sites": [["Cs", "4d", 0, 0.5, 0.25], ["Pt", "2a", 0, 0, 0], ["I", "8h", 0.2425, 0.2425, 0], ["Br", "4e", 0, 0, 0.2239]], "relaxed_in": "r²SCAN+rVV10", "starting_structure": "a calculated one from the Alexandria database"}, "ground_state": {"method": "r²SCAN+rVV10", "program": "dft", "energy_above_hull_meV_per_atom": 9, "magnetic_order": "none"}, "notes_on_the_results": {"notes": ["Without the coupling, neither edge is a threefold level that lies clear of the other bands, so no split-off energy is given.", "The remaining notes are on the crystal's structure and ground state.", "In r²SCAN+rVV10, a gap as narrow as this crystal's is often half the real one, or less."]}, "run_times": {"this_property": ["r²SCAN single point, 2 runs (9 atoms): 12 s (3×3×3 k-mesh) and 19 s (5×5×5 k-mesh) on 4 vCPUs (Intel Xeon).", "r²SCAN single point with band energies, 3 runs (9 atoms, 75 k-points): from 20 s (bands at 10 k-points) to 38 s (bands at 60 k-points) on 4 vCPUs (Intel Xeon), summing to 80 s.", "r²SCAN+SOC single point with band energies (9 atoms, 75 k-points, with a search for the band edges over many further k-points): 11 s on 16 vCPUs (AMD EPYC).", "Together these used 10 vCPU-minutes."]}}